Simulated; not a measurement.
{"formula": "LiAg2GaF6", "space_group": "P2_1/c", "property": "spin–orbit splittings at the band edges", "method": {"name": "r²SCAN with spin–orbit coupling", "program": "dft", "known_error": "In our tests on 11 semiconductors with no atom heavier than tellurium, r²SCAN's split-off energies were typically 5% under the measured ones (in Carrier and Wei, arXiv:cond-mat/0403409), while its gaps are usually too narrow, and its spin splittings have had only one test against measurement (Sakano et al., arXiv:1205.3005)."}, "notes": ["The bands, and so the gap, were made self-consistent with spin–orbit coupling, with no atom moved.", "The crystal has an inversion, which with time reversal keeps every level twofold, so no band's spins are split.", "The remaining notes are on the crystal's structure and ground state.", "r²SCAN puts Cu's and Ag's filled d levels too high, so such a compound's gap is typically 1 to 2 eV too narrow, and can close."], "caution": "Some of these results are doubtful; see the notes after them.", "structure": {"cell": {"a": 5.506, "b": 5.489, "c": 9.464, "beta": 125.64}, "sites": [["Li", "2a", 0, 0, 0], ["Ag", "4e", 0.2467, 0.0102, 0.7495], ["Ga", "2d", 0.5, 0, 0.5], ["F", "4e", 0.2133, 0.2292, 0.467], ["F", "4e", 0.2398, 0.7442, 0.4665], ["F", "4e", 0.3221, 0.0044, 0.258]], "relaxed_in": "r²SCAN", "starting_structure": "a calculated one from the Alexandria database"}, "values": {"r²SCAN_gap_without_the_coupling_eV": 2.64, "r²SCAN_gap_with_the_coupling_eV": 2.49, "valence_top_at": "Γ", "conduction_bottom_at": "Γ", "valence_spin_splitting_meV": 0, "valence_spin_splitting_coefficient_α_eV_Å": 0, "conduction_spin_splitting_meV": 0, "conduction_spin_splitting_coefficient_α_eV_Å": 0}, "ground_state": {"method": "r²SCAN", "program": "dft", "energy_above_hull_meV_per_atom": 0, "magnetic_order": "none"}, "notes_on_the_results": {"notes": ["Without the coupling, the valence edge at Γ has three levels within 59 meV. With it, the second pair of levels there lies 48 meV lower than the first, and the third 152 meV lower. The closest fit to one threefold level has a split-off energy of 121 meV. That doesn't count as a value, since without the coupling another level lies only 8.2 meV beyond them, and may be among those pairs.", "Without the coupling, the conduction edge isn't a threefold level that lies clear of the other bands, so it gets no split-off energy."]}, "run_times": {"this_property": ["r²SCAN+SOC single point with band energies (20 atoms, 36 k-points, with a search for the band edges over many further k-points): 20 s on 16 vCPUs (Intel Xeon)."]}}